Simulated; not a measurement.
{"formula": "FeTi3Sn2(PO4)6", "space_group": "P1", "property": "magnetic ground state among collinear orders", "method": {"name": "r²SCAN+U (U = 2.5 eV on Fe and 1.4 eV on Ti)", "program": "dft", "known_error": "On oxides and halides with a U in our tests, it told rightly whether a magnet has a net moment or is an antiferromagnet in 158 of 184, missed measured ordered moments by 0.3 μB on average, and gave an order to 10 of 11 that really have none. Its competing phases and elements may have used one too. Put on one zero, their energies agreed within 0.13 meV per atom in nine of ten, but about one magnetic run in fifty ended in another state."}, "notes": ["The moments are spins alone, and a site's is that within a sphere whose radius is about 0.4 of its atom's shortest bond.", "The values with spin–orbit coupling rest on a further run, with no atom moved and the spins started along c. All the others leave it out.", "In our tests on oxides, the gap in r²SCAN with a U missed measured ones by 0.5 eV on average, and was about as often too wide as too narrow.", "With a U, an order of the d orbitals can distort a crystal far more than it really does."], "caution": "Some of these results are doubtful; see the notes after them.", "structure": {"cell": {"a": 8.374, "b": 8.376, "c": 9.143, "alpha": 90.04, "beta": 117.13, "gamma": 119.96}, "sites": [["Fe", "1a", 0, 0, 0], ["Ti", "1a", 0.0244, 0.5127, 0.5374], ["Ti", "1a", 0.6107, 0.3056, 0.9181], ["Ti", "1a", 0.6307, 0.8163, 0.4467], ["Sn", "1a", 0.2641, 0.1332, 0.3976], ["Sn", "1a", 0.3534, 0.6774, 0.029], ["P", "1a", 0.1038, 0.4172, 0.2267], ["P", "1a", 0.1111, 0.2061, 0.733], ["P", "1a", 0.5246, 0.9062, 0.7315], ["P", "1a", 0.5404, 0.1235, 0.2286], ["P", "1a", 0.8099, 0.6882, 0.2271], ["P", "1a", 0.8231, 0.619, 0.732], ["O", "1a", 0.0037, 0.8024, 0.8784], ["O", "1a", 0.0697, 0.2033, 0.8771], ["O", "1a", 0.0732, 0.2189, 0.2056], ["O", "1a", 0.1226, 0.4769, 0.3932], ["O", "1a", 0.1492, 0.3889, 0.6796], ["O", "1a", 0.2884, 0.7614, 0.6778], ["O", "1a", 0.307, 0.1973, 0.7811], ["O", "1a", 0.3255, 0.571, 0.2466], ["O", "1a", 0.3526, 0.134, 0.2082], ["O", "1a", 0.4916, 0.9212, 0.2475], ["O", "1a", 0.5366, 0.8866, 0.5662], ["O", "1a", 0.5582, 0.1425, 0.0705], ["O", "1a", 0.58, 0.1105, 0.7791], ["O", "1a", 0.6529, 0.5133, 0.0686], ["O", "1a", 0.6648, 0.4687, 0.7775], ["O", "1a", 0.6712, 0.8683, 0.8753], ["O", "1a", 0.6763, 0.7564, 0.2475], ["O", "1a", 0.6805, 0.6532, 0.5678], ["O", "1a", 0.7479, 0.2698, 0.3948], ["O", "1a", 0.9143, 0.0292, 0.5682], ["O", "1a", 0.9146, 0.6453, 0.3926], ["O", "1a", 0.9172, 0.5303, 0.6791], ["O", "1a", 0.9271, 0.4163, 0.0689], ["O", "1a", 0.9876, 0.8561, 0.2067]], "relaxed_in": "r²SCAN+U (U = 2.5 eV on Fe and 1.4 eV on Ti)", "starting_structure": "a calculated one from the Materials Project"}, "values": {"magnetic_order": "ferromagnetic", "kind_of_order_is_decided_in_this_method": false, "net_moment_μB_per_formula_unit": 4.0, "magnetisation_T": 0.099, "site_moments_μB": {"Fe": 3.44}, "with_spin_orbit": {"sizes_of_spin_moments_μB": {"Fe": 3.44}, "net_spin_moment_μB_per_formula_unit": 4.0}, "without_it_on_the_same_k_points": {"sizes_of_spin_moments_μB": {"Fe": 3.44}, "net_spin_moment_μB_per_formula_unit": 4.0}}, "ground_state": {"method": "r²SCAN+U", "program": "dft", "energy_above_hull_meV_per_atom": 5}, "notes_on_the_results": {"notes": ["The crystal's structure is within 0.1 Å of space group R3.", "The crystal's relaxation began in space group R3 with 36 atoms in the primitive cell, and didn't keep that symmetry.", "The magnetic order is undecided, since the lowest states are too close to rank with confidence. One of them has opposed spins and no net moment, and the values are for another. The spins lie 8.4 Å or more apart and hardly couple, so they would be paramagnetic at all but the lowest temperatures.", "This is the lowest state found from nine collinear starts. With the full k-points, and relaxed only where that promised a gain, the best other state, in which the share of Fe–Fe pairs that are opposed is half at 8.38 Å and none at 9.14 Å, lies within 0.1 meV per Fe of it.", "The electrons with a U may settle in several states, and this is the lowest that a search found in this cell. The orbitals with a U have less symmetry than the starting structure, and the atoms were free to follow."]}}